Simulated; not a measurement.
{"fragment": "SiH4", "formula": "SiH4", "covered_by": "hfac*, 3 in the cell, or 1.6 a nm²", "abbreviations": {"hfac": "hexafluoroacetylacetonate, C5HO2F6"}, "face": "Ir(211)", "about": "Part of a network of reactions for the thermal atomic layer deposition of Ir on itself. The slab was cut from the crystal at rev-vdW-DF2's lattice (a = 3.859 Å), and is 8.5 Å thick, with its lowest 50% of atoms held. It has (111) terraces three atoms wide, between (100) steps. In rev-vdW-DF2's tests of this slab with Cl, CO and an adatom, a finer k-mesh than the energies' moved an energy of adsorption by up to 0.008 eV (0.4%), a wider cell (where the site was the same) by 0.009 eV (0.5%), and more held layers by 0.02 eV (1.2%), where the percentages are of those energies' mean size.", "method": "Plane-wave PAW DFT in our DFT code. rev-vdW-DF2 made the structures and vibrations, from starts that learned potentials proposed, and r²SCAN+rVV10, optB88-vdW and RPBE are single points on those structures. optB88-vdW is close kin to rev-vdW-DF2, so their agreement shows little. RPBE has no dispersion, so it binds large fragments too weakly, to the slab and to each other. A star marks what is adsorbed. Energies are electronic, with no zero-point energy unless they say so. PET-MAD ran with D3 dispersion. The slab is Ir120, with its lowest 60 atoms held, in a cell of 1.82 nm² by 27.5 Å, with a dipole correction. Its k-mesh is 2×2 shifted for structures and 2×2 shifted for energies, which are extrapolated from a Gaussian smearing of 0.2 eV. Each energy had a search for lower electronic states. rev-vdW-DF2's also tested for a magnet, and the other methods have spin only where it found one. In a bond or a structure the slab's atoms are marked (s) and the layer's (l), and z is from the slab's highest atom under the layer alone. Atoms count as bonded within 1.22 times the sum of their covalent radii plus 0.1 Å, and hollows of different stacking aren't told apart. Wavenumbers are with the slab held still, so by the reduced mass the stretch of a bond to one of its atoms is too low, by up to about half where that atom is much the lighter. The layer is held still too, so the stretch of a heavy atom's bond to one of its light atoms can be several times too low. The layer's copies are spectators, and whatever the equation names is added to them. Every structure has that same count, which stay whole on the slab but are arranged anew, and its energy is taken against the layer alone, as its own search arranged it, which needn't be the lowest way. What is added can squeeze the spectators into the rest of a small cell, which can cost more than on a wide face at this coverage. Only a metal atom that is added, bare or in a complex, may bond to spectators, and not if one of its ligands is their like. Any other bond to one counts as another species, and so as another step. Whether such a layer would form, or last at a process's temperature, isn't tested here.", "the_layer_alone_in_rev-vdW-DF2": {"copies_by_their_bonds": {"C to 1 Ir (×2); O to 1 Ir (×2)": 2, "C to 1 Ir (×2); O to 1 Ir": 1}}, "known_errors": ["Against 9 binding energies of H, O and small molecules on Ru, Rh and Ir, derived from measurements, the mean absolute error was 0.33 eV (29% of the mean size) in rev-vdW-DF2, 0.49 (43%) in r²SCAN+rVV10, 0.33 (29%) in optB88-vdW and 0.29 (25%) in RPBE. In rev-vdW-DF2, all of them were too strong. RPBE's error is mostly that of NH₃ and two alkanes, which it binds too weakly or not at all. In rev-vdW-DF2, 7 differences between them of over 0.2 eV (0.61 on average) were 25% off, and 100% had the right sign. So rev-vdW-DF2 missed our pass mark (0.2 eV and 25%, with differences under 50% off and 85% right in sign). Trends between faces are barely tested. No measured case had a halogen, a precursor or a large ligand, or was on Mo or a compound.", "That check is of clean faces. Among spectators only two values were checked, water's binding among O on Ru and CO's barrier to burning among O on Rh (with 0.44 of a layer, against the measured 0.5), and the mean absolute error was 0.18 eV (20% of the mean size) in rev-vdW-DF2, 0.33 (37%) in r²SCAN+rVV10, 0.18 (21%) in optB88-vdW and 0.27 (30%) in RPBE. These are too few for a pass.", "A lower arrangement may exist. A fragment that is no step's reactant has seldom had such a start.", "Of 161 random states and tops on covered faces, a search twice as long from another seed found one lower by over 0.1 eV for 29 (18%), by 1.12 eV at most, and only a higher one for 25. It found one for 1 of the 2 that had none.", "In 14 random cases with no spin in the narrower cells, VASP's r²SCAN+rVV10 gave the saddles' heights over their two ends within 0.008 eV of this program's on average (1.0% of their mean size), and 0.04 eV at worst."], "search": "The learned potential PET-MAD relaxed 56 starts, and then 48 changes to the lowest. The starts brought the free molecule down onto the layer or into a hole in it, so a lower form may lie behind a barrier. Some were set aside, as it broke up (36 starts); a spectator broke up (3 starts). Another learned potential relaxed the lowest again. DFT relaxed 4 of the proposed structures.", "reaction": "SiH4(g) → SiH4*", "its_energy_eV": {"covered": {"rev-vdW-DF2": -0.24, "r²SCAN+rVV10": -0.26, "optB88-vdW": -0.34, "RPBE": 0.13, "range": "0.47 eV, 194% of their mean size (0.10 eV without RPBE)", "signs": "differ, but only by RPBE's"}}, "in_rev-vdW-DF2": {"bonded": "it lies clear of the slab", "bonds_to_the_slab_Å": "none, and the nearest contact is 3.83 Å", "own_bonds_Å": {"Si1–H2": 1.49, "Si1–H3": 1.49, "Si1–H4": 1.49, "Si1–H5": 1.49}, "bader_charge_e": 0.03, "bader_charges_e": {"Si1": 2.63, "H2": -0.65, "H3": -0.66, "H4": -0.64, "H5": -0.66}, "work_function_eV": {"the_layer_alone": 5.92, "with_it": 5.96}, "wavenumbers_cm-1": "40 59 67 128 137 187 879 882 889 946 953 2169 2173 2184 2192", "to_the_nearest_spectators_Å": ["H2–F(l) 2.72", "Si1–O(l) 3.23", "Si1–O(l) 3.44"], "structure_Å": "Si1 0.00 0.00 4.49; H2 -1.00 -0.23 3.41; H3 -0.65 0.74 5.61; H4 1.15 0.79 3.97; H5 0.48 -1.32 4.99; F(l) -3.26 -0.44 1.90; O(l) 1.18 -1.33 1.80; O(l) -0.29 2.22 1.87"}, "notes": ["On the clean face it relaxed to SiH2* + 2 H*.", "Some of the clean face's values are from a cell of another width."], "doubts": ["Some of these results are doubtful; see the notes after them."], "notes_on_the_results": {"doubts": ["On PET-MAD 39 of 56 starts of SiH4* broke up, so it may split where it reaches the slab, as most of those starts put it in a ready hole in the layer. Its state is only the lowest that stayed whole."]}, "run_times": ["a search for a fragment's layers with the learned potential PET-MAD (218 atoms): 7,757 s on 16 vCPUs (AMD EPYC).", "anneals by molecular dynamics, and relaxations with a learned potential, and not DFT (162 atoms): 133 s on one shared H100.", "relaxations with a learned potential, and not DFT, 2 runs (162 to 167 atoms): 2 to 4 s each on one shared H100.", "rev-vdW-DF2 relaxation of a slab in our DFT code, 8 runs (162 to 167 atoms): 438 to 1,081 s each on 16 vCPUs (AMD EPYC, Intel Xeon).", "rev-vdW-DF2 single point on a slab in our DFT code, with a search for lower electronic states, 4 runs (162 to 167 atoms): 148 to 1,115 s each on 16 vCPUs (AMD EPYC, Intel Xeon).", "a search for a fragment's poses with the learned potential PET-MAD (125 atoms): 519 s on 16 vCPUs (Intel Xeon).", "a search for a fragment's poses among spectators with the learned potential PET-MAD (167 atoms): 1,099 s on 16 vCPUs (AMD EPYC).", "r²SCAN+rVV10 single point on a slab in our DFT code, with a search for lower electronic states, 2 runs (162 to 167 atoms): 319 to 973 s each on 16 vCPUs (AMD EPYC, Intel Xeon).", "optB88-vdW single point on a slab in our DFT code, with a search for lower electronic states, 2 runs (162 to 167 atoms): 113 to 156 s each on 16 vCPUs (AMD EPYC, Intel Xeon).", "RPBE single point on a slab in our DFT code, with a search for lower electronic states, 2 runs (162 to 167 atoms): 121 to 130 s each on 16 vCPUs (AMD EPYC, Intel Xeon).", "rev-vdW-DF2 force constants of an adsorbate by finite differences in our DFT code (167 atoms): 4,082 s on 16 vCPUs (Intel Xeon)."]}